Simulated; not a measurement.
{"formula": "K2SiAs2", "space_group": "Ibam", "property": "electronic permittivity and Born charges", "method": {"name": "HSE06 perturbation theory, with the ions held, on the structure from r²SCAN+rVV10", "program": "dft", "known_error": "In our tests of HSE06 on 19 crystals without moments, the electronic permittivity was typically 2% from the measured one, and at worst 35% too low."}, "notes": ["Those differ slightly, which adds to the error of any difference between the runs, and can by itself fail a check.", "The indices and the reflectance, at normal incidence, hold well below the gap and above the vibrations, and the polarisability is by Clausius and Mossotti's relation. A single permittivity is a mean over directions, and the single index and the reflectance follow from the mean electronic permittivity. The principal indices are listed lowest first, and the birefringence is their spread.", "Tensors have x along a and y in the plane of a and b, and a Born tensor is that of the atom at its site's listed position, with a row for each direction of the field.", "The structure's stability wasn't tested in HSE06.", "The remaining notes are on the crystal's structure and ground state.", "The gap in r²SCAN+rVV10 is typically 20 to 30% too narrow, by our tests."], "caution": "Some of these results are doubtful; see the notes after them.", "structure": {"cell": {"a": 6.932, "b": 13.216, "c": 6.323}, "sites": [["K", "8j", 0.1629, 0.3563, 0], ["Si", "4a", 0, 0, 0.25], ["As", "8j", 0.1688, 0.101, 0]], "relaxed_in": "r²SCAN+rVV10", "starting_structure": "a calculated one from the Materials Project"}, "values": {"electronic_permittivity": 5.49, "refractive_index": 2.34, "principal_refractive_indices": [2.13, 2.173, 2.683], "birefringence": 0.553, "reflectance_below_the_gap": 0.161, "electronic_polarisability_Å3_per_formula_unit": 20.7, "electronic_permittivity_tensor": [[4.54, 0, 0], [0, 4.72, 0], [0, 0, 7.2]], "born_charges_e": [{"site": "K", "mean": 1.18, "tensor": [[1.22, 0.3, 0], [0.19, 1.14, 0], [0, 0, 1.18]]}, {"site": "Si", "mean": 1.72, "tensor": [[0.5, 0, 0], [0, 0.73, 0], [0, 0, 3.94]]}, {"site": "As", "mean": -2.04, "tensor": [[-1.46, -0.43, 0], [-0.5, -1.5, 0], [0, 0, -3.15]]}]}, "ground_state": {"method": "r²SCAN+rVV10", "program": "dft", "energy_above_hull_meV_per_atom": 0, "magnetic_order": "none"}, "notes_on_the_results": {"notes": ["The field's k-mesh was a little too coarse. So HSE06's response is corrected by two thirds of the change that r²SCAN shows from that mesh to a converged one, since HSE06's electronic permittivity changed by about that share in our tests. Uncorrected, the mean electronic permittivity is 5.31.", "Where the gap without exact exchange is narrow or closed, as it is here, HSE06's electronic permittivity can be far off."]}, "run_times": {"this_property": ["HSE06 single point (10 atoms, 16 k-points): 10 s on 16 vCPUs (AMD EPYC).", "HSE06 DFPT permittivity and Born charges with their ground state (10 atoms, 16 k-points): 7.0 min on 16 vCPUs (AMD EPYC).", "r²SCAN DFPT permittivity and Born charges with their ground state (10 atoms, 16 k-points): 2.1 min on 4 vCPUs (Intel Xeon Platinum 8488C).", "r²SCAN DFPT permittivity and Born charges with their ground state (10 atoms, 48 k-points, further k-points of its own for the field's response): 61 s on 4 vCPUs (Intel Xeon 6975P-C).", "Together these used 2.1 vCPU-hours."]}}